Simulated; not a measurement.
{"formula": "Mg3Ga4Al4", "space_group": "Immm", "property": "electric field gradients and quadrupole couplings", "method": {"name": "r²SCAN", "program": "dft", "known_error": "In our tests on 74 crystals, 83 quadrupole couplings of various elements lay typically 10% from the measured ones, and within 25% four times in five, though small ones can be far off."}, "notes": ["The gradients are for atoms at rest. Vzz is the tensor's principal value of largest size. A coupling is the size of eQVzz/h, for the isotope's tabulated quadrupole moment Q (Stone, IAEA, INDC(NDS)-0833, 2021). A site's number counts its element's sites in the structure's order."], "structure": {"cell": {"a": 4.014, "b": 7.471, "c": 13.614}, "sites": [["Mg", "2a", 0, 0, 0], ["Mg", "4j", 0.5, 0, 0.3842], ["Ga", "4h", 0, 0.1817, 0.5], ["Ga", "4i", 0, 0, 0.2224], ["Al", "8l", 0, 0.3006, 0.3263]], "relaxed_in": "r²SCAN", "starting_structure": "a calculated one from the Alexandria database"}, "values": {"sites": {"Mg1": {"Vzz_1e21_V_per_m2": -0.47, "asymmetry": 0.51, "isotope": "25Mg", "quadrupole_coupling_size_MHz": 2.26, "highest_NQR_line_MHz": 0.648}, "Mg2": {"Vzz_1e21_V_per_m2": 0.33, "asymmetry": 0.21, "isotope": "25Mg", "quadrupole_coupling_size_MHz": 1.6, "highest_NQR_line_MHz": 0.476}, "Ga1": {"Vzz_1e21_V_per_m2": -5.4, "asymmetry": 0.13, "isotope": "69Ga", "quadrupole_coupling_size_MHz": 22.3, "highest_NQR_line_MHz": 11.2}, "Ga2": {"Vzz_1e21_V_per_m2": -2.1, "asymmetry": 0.39, "isotope": "69Ga", "quadrupole_coupling_size_MHz": 8.67, "highest_NQR_line_MHz": 4.45}, "Al": {"Vzz_1e21_V_per_m2": -1.01, "asymmetry": 0.12, "Vzz_axis": "at 13° to its shortest bond (to Ga)", "isotope": "27Al", "quadrupole_coupling_size_MHz": 3.57, "highest_NQR_line_MHz": 1.07}}}, "ground_state": {"method": "r²SCAN", "program": "dft", "energy_above_hull_meV_per_atom": 74, "magnetic_order": "none"}, "notes_on_the_results": {"notes": ["Among the atoms of Al, Vzz lies along 2 different directions.", "By Löwdin's projections, Al's p orbital along the axis of Vzz holds 0.79 electrons, and the two across it 0.70 each on average. These counts move charge from anions to cations, so they compare only between sites with like neighbours, and to about 0.03 electron. In our tests an imbalance of under 0.2 electron followed the gradient poorly.", "At Mg1, Mg2, Ga1 and Ga2, a coarser mesh of k-points may change the gradient by up to a quarter, or by 0.04 × 10²¹ V/m² where it is small."]}, "run_times": {"this_property": ["r²SCAN single point with electric field gradients (11 atoms, 1,024 k-points): 10 s on 16 vCPUs (AMD EPYC).", "r²SCAN single point with electric field gradients (11 atoms, 480 k-points): 23 s on 4 vCPUs (AMD EPYC).", "r²SCAN single point (11 atoms, 480 k-points): 34 s on 4 vCPUs (AMD EPYC).", "Together these used 6.5 vCPU-minutes."]}}